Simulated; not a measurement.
{"formula": "KY(TeO3)2", "space_group": "Pnma", "property": "electronic permittivity and Born charges", "method": {"name": "HSE06 perturbation theory, with the ions held, on the structure from r²SCAN", "program": "dft", "known_error": "In our tests of HSE06 on 19 crystals without moments, the electronic permittivity was typically 2% from the measured one, and at worst 35% too low."}, "notes": ["The indices and the reflectance, at normal incidence, hold well below the gap and above the vibrations, and the polarisability is by Clausius and Mossotti's relation. A single permittivity is a mean over directions, and the single index and the reflectance follow from the mean electronic permittivity. The principal indices are listed lowest first, and the birefringence is their spread.", "Tensors have x along a and y in the plane of a and b, and a Born tensor is that of the atom at its site's listed position, with a row for each direction of the field. An element's sites are numbered in the structure's order.", "The structure's stability wasn't tested in HSE06.", "The values leave out spin–orbit coupling.", "The remaining notes are on the crystal's structure and ground state.", "The gap in r²SCAN is typically 20 to 30% too narrow, by our tests."], "structure": {"cell": {"a": 13.617, "b": 6.013, "c": 8.601}, "sites": [["K", "4c", 0.1277, 0.25, 0.002], ["Y", "4c", 0.4086, 0.25, 0.7882], ["Te", "4c", 0.1975, 0.25, 0.5055], ["Te", "4c", 0.4205, 0.25, 0.2205], ["O", "4c", 0.3318, 0.25, 0.5534], ["O", "4c", 0.4791, 0.25, 0.0242], ["O", "8d", 0.0099, 0.5135, 0.8065], ["O", "8d", 0.2012, 0.0106, 0.368]], "relaxed_in": "r²SCAN", "starting_structure": "a measured one from the Crystallography Open Database"}, "values": {"electronic_permittivity": 3.2, "refractive_index": 1.79, "principal_refractive_indices": [1.758, 1.766, 1.839], "birefringence": 0.08, "reflectance_below_the_gap": 0.08, "electronic_polarisability_Å3_per_formula_unit": 17.8, "electronic_permittivity_tensor": [[3.09, 0, 0], [0, 3.38, 0], [0, 0, 3.12]], "born_charges_e": [{"site": "K", "mean": 1.26, "tensor": [[1.22, 0, 0], [0, 1.26, 0], [0, 0, 1.31]]}, {"site": "Y", "mean": 4.22, "tensor": [[3.84, 0, 0.35], [0, 4.77, 0], [0.42, 0, 4.04]]}, {"site": "Te1", "mean": 2.84, "tensor": [[3.4, 0, 0.5], [0, 2.98, 0], [0.76, 0, 2.14]]}, {"site": "Te2", "mean": 2.85, "tensor": [[2.18, 0, -0.24], [0, 3.17, 0], [-0.39, 0, 3.2]]}, {"site": "O1", "mean": -2.02, "tensor": [[-2.71, 0, -0.49], [0, -1.07, 0], [-1.07, 0, -2.29]]}, {"site": "O2", "mean": -1.82, "tensor": [[-1.69, 0, -0.09], [0, -1.03, 0], [0.46, 0, -2.75]]}, {"site": "O3", "mean": -1.84, "tensor": [[-1.67, -0.62, -0.07], [-1.16, -2.52, 0.17], [0.23, 0.27, -1.32]]}, {"site": "O4", "mean": -1.82, "tensor": [[-1.45, -0.58, -0.19], [-0.44, -2.52, -1.06], [-0.02, -0.6, -1.5]]}]}, "ground_state": {"method": "r²SCAN", "program": "dft", "energy_above_hull_meV_per_atom": 0, "magnetic_order": "none"}, "run_times": {"this_property": ["HSE06 single point (40 atoms, 4 k-points): 61 s on 16 vCPUs (Intel Xeon).", "HSE06 DFPT permittivity and Born charges with their ground state (40 atoms, 4 k-points, further k-points of its own for the field's response): 1.8 min on 16 vCPUs (AMD EPYC).", "Together these used 44 vCPU-minutes."]}}